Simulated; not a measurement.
{"formula": "Cs2CaGeBr6", "space_group": "Fm-3m", "property": "spin–orbit splittings at the band edges", "method": {"name": "r²SCAN with spin–orbit coupling", "program": "dft", "known_error": "In our tests on 11 semiconductors with no atom heavier than tellurium, r²SCAN's split-off energies were typically 5% under the measured ones (in Carrier and Wei, arXiv:cond-mat/0403409), while its gaps are usually too narrow, and its spin splittings have had only one test against measurement (Sakano et al., arXiv:1205.3005)."}, "notes": ["The bands, and so the gap, were made self-consistent with spin–orbit coupling, with no atom moved.", "The crystal has an inversion, which with time reversal keeps every level twofold, so no band's spins are split.", "The remaining notes are on the crystal's structure and ground state.", "The gap of a halide in r²SCAN+rVV10 is typically 25 to 35% too narrow, by our tests."], "structure": {"cell": {"a": 11.189}, "sites": [["Cs", "8c", 0.25, 0.25, 0.25], ["Ca", "4a", 0, 0, 0], ["Ge", "4b", 0.5, 0.5, 0.5], ["Br", "24e", 0.2532, 0, 0]], "relaxed_in": "r²SCAN+rVV10", "starting_structure": "a calculated one from the Alexandria database"}, "values": {"r²SCAN_gap_without_the_coupling_eV": 3.56, "r²SCAN_gap_with_the_coupling_eV": 3.52, "valence_top_at": "L", "conduction_bottom_at": "L", "valence_spin_splitting_meV": 0, "valence_spin_splitting_coefficient_α_eV_Å": 0, "conduction_spin_splitting_meV": 0, "conduction_spin_splitting_coefficient_α_eV_Å": 0}, "ground_state": {"method": "r²SCAN+rVV10", "program": "dft", "energy_above_hull_meV_per_atom": 28, "magnetic_order": "none"}, "notes_on_the_results": {"notes": ["Without the coupling, neither edge is a threefold level that lies clear of the other bands, so no split-off energy is given."]}, "run_times": {"this_property": ["r²SCAN single point, 2 runs (10 atoms): 7 s (3×3×3 k-mesh) and 9 s (5×5×5 k-mesh) on 4 vCPUs (Intel Xeon).", "r²SCAN single point with band energies, 2 runs (10 atoms, 3×3×3 k-mesh): 9 s (bands at 3 k-points) and 13 s (bands at 22 k-points) on 4 vCPUs (Intel Xeon).", "r²SCAN+SOC single point with band energies (10 atoms, 3×3×3 k-mesh, with a search for the band edges over many further k-points): 14 s on 16 vCPUs (Intel Xeon).", "Together these used 6.3 vCPU-minutes."]}}